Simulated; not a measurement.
{"formula": "LaGdO3", "space_group": "Pnma", "property": "band gap", "method": {"name": "HSE06, without phonons or spin–orbit coupling", "program": "dft"}, "notes": ["HSE06 with spin–orbit coupling isn't set up here for magnets.", "The remaining notes are on the crystal's structure and ground state.", "r²SCAN can choose the wrong magnetic order, or give one to a crystal that really has none."], "caution": "The crystal's structure or ground state is in some doubt; see the notes after the results.", "values": {"band_gap_eV": 6.13, "gap_type": "direct", "valence_top_at": "Γ", "conduction_bottom_at": "Γ", "least_direct_gap_eV": 6.13, "band_gap_with_spin_orbit_eV": null}, "structure": {"cell": {"a": 6.151, "b": 8.641, "c": 5.938}, "sites": [["La", "4c", 0.0491, 0.25, 0.484], ["Gd", "4a", 0, 0, 0], ["O", "4c", 0.4336, 0.25, 0.6365], ["O", "8d", 0.1914, 0.5727, 0.6894]], "relaxed_in": "r²SCAN", "starting_structure": "a guess, made by putting other elements into another crystal's structure, and relaxing or resizing it with learned potentials"}, "ground_state": {"method": "r²SCAN", "program": "dft", "energy_above_hull_meV_per_atom": 36, "band_gap_eV": 4.73, "magnetic_order": "antiferromagnetic", "kind_of_order_is_decided_in_this_method": false}, "notes_on_the_results": {"notes": ["The remaining notes are on the crystal's structure and ground state.", "Another structure of this formula, one built by analogy with a form of GdErO₃, in space group C2, lies 19 meV per atom below the crystal.", "The magnetic order is undecided, since the lowest states are too close to rank with confidence.", "The gap depends on the order: in r²SCAN and on the same k-points, another state, with a net moment of 3.5 μB per formula unit, has a gap that is 0.27 eV narrower."], "on_the_method": {"known_error": "In our tests on 19 crystals other than halides to which it gave over 6 eV, HSE06 missed the measured gap, mostly an edge of absorption, by 0.65 eV on average, and was usually too narrow."}}, "run_times": {"this_property": ["HSE06 single point with band energies (20 atoms, 24 k-points, bands at 7 k-points, spin-polarised): 69 s on 16 vCPUs (AMD EPYC)."]}}